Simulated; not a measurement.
{"formula": "Ti3AuO", "space_group": "Pm-3m", "property": "magnetic moments under pressure", "method": {"name": "r²SCAN, from cells of slightly less and more volume with the shape and atoms relaxed, at 0 K", "program": "dft", "known_error": "In our tests of r²SCAN on three strongly magnetic metals, the net moment's fall with pressure was within 12% of the measured one in two of them, but three times too small in YFe₂, and in 29 crystals whose d ln m/d ln V was 1 or more, another meta-GGA found no magnetic order in half, and typically differed by a factor of two in the rest."}, "notes": ["The values leave out spin–orbit coupling.", "The remaining notes are on the crystal's structure and ground state.", "r²SCAN can give a metal moments that are too large, or that the real one lacks, and can choose the wrong order."], "values": {"log_moment_slope_with_log_volume": 2.44, "hydrostatic_bulk_modulus_GPa": 175}, "structure": {"cell": {"a": 4.115}, "sites": [["Ti", "3c", 0, 0.5, 0.5], ["Au", "1a", 0, 0, 0], ["O", "1b", 0.5, 0.5, 0.5]], "relaxed_in": "r²SCAN", "starting_structure": "a calculated one, made by putting other elements into a structure from the Materials Project or the Crystallography Open Database and relaxing it with the learned potential PET-OMat"}, "ground_state": {"method": "r²SCAN", "program": "dft", "energy_above_hull_meV_per_atom": 0, "magnetic_order": "ferromagnetic"}, "notes_on_the_results": {"notes": ["With 2% less and more volume (steps of 0.02 in ln V), and the shape and atoms relaxed, in the same magnetic order, the pressure changes by +3.66 and −3.33 GPa, which is a bulk modulus of 175 GPa.", "The integral of the spin density's size, which is 0.43 μB per atom, changes by −4.73% when squeezed and by +5.01% when stretched, so d ln m/d ln V is 2.44. The net moment changes by −0.085 and +0.089 μB per formula unit."]}, "run_times": {"this_property": ["r²SCAN relaxation in a fixed cell, 3 runs (5 atoms, 1,372 k-points, spin-polarised, 1 step): 5 to 8 s each on 16 vCPUs, summing to 18 s."]}}